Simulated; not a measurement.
{"formula": "Tl2MgSnCl6", "space_group": "P2_1/c", "property": "orbital make-up of the electronic states", "method": {"name": "r²SCAN+rVV10, with Löwdin's projections of the states", "program": "our DFT code", "known_error": "In our tests on 61 crystals, our DFT code and VASP agreed within 0.05 eV on a centre and 1 point on a share nine times in ten, but another choice of orbitals often changes a share by 10 to 60% of itself, and typically moves a centre by 0.1 eV, or by 0.3 for an early metal's d and 0.7 for a metal's p."}, "notes": ["Our DFT code projects the states on free atoms' orbitals, made orthogonal by Löwdin's method, and our own script averages over energy, so counts and shares are approximate.", "A shell's centre is the mean energy of the middle 80% of its filled states, over all its element's atoms, and its marks are the means around their 10% and 90% points. Its count includes its share of the bonds, so a formally empty shell has one too.", "Energies are from the valence-band top, and states are counted down to −17 eV. A shell may have gaps between its marks, so its centre is a mean and needn't be a level. Weight in a distant band can pull a mark far out, and the centre too.", "The shares of the highest filled and the lowest empty state are means over any states that are degenerate with them. Those within 0.3 eV can differ, since a flatter band nearby can outweigh that state.", "The rest of the states lies in shells that aren't named, such as most elements' outer s, or in no orbital, as between the atoms. Most metals' empty p shells aren't projected on, so their neighbours' counts and shares take in part of that weight.", "These states are calculated without spin–orbit coupling, which would split Sn 5p and Tl 6p.", "The remaining notes are on the crystal's structure and ground state.", "Without spin–orbit coupling, the gap in r²SCAN+rVV10 of a halide of Tl or Pb is typically about 10% too narrow.", "With spin–orbit coupling a gap in r²SCAN+rVV10 is usually too narrow, so it needn't be nearer the real one than the gap without."], "structure": {"cell": {"a": 7.072, "b": 7.446, "c": 12.577, "beta": 124.54}, "sites": [["Tl", "4e", 0.228, 0.0686, 0.7492], ["Mg", "2a", 0, 0, 0], ["Sn", "2d", 0.5, 0, 0.5], ["Cl", "4e", 0.1386, 0.2134, 0.4615], ["Cl", "4e", 0.2549, 0.6807, 0.4616], ["Cl", "4e", 0.3163, 0.0109, 0.2352]], "relaxed_in": "r²SCAN+rVV10", "starting_structure": "a calculated one from the Alexandria database"}, "values": {"filled_shells": {"Tl 6s": {"electrons_per_atom": 2.0, "centre_eV": -3.39, "lower_mark_eV": -4.8, "upper_mark_eV": -0.9}, "Tl 6p": {"electrons_per_atom": 0.7, "centre_eV": null, "lower_mark_eV": null, "upper_mark_eV": -1.9}, "Sn 5s": {"electrons_per_atom": 1.9, "centre_eV": -4.29, "lower_mark_eV": -7.4, "upper_mark_eV": -0.1}, "Sn 5p": {"electrons_per_atom": 1.3, "centre_eV": null, "lower_mark_eV": null, "upper_mark_eV": -2.5}, "Cl 3p": {"electrons_per_atom": 5.5, "centre_eV": -2.45, "lower_mark_eV": -4.2, "upper_mark_eV": -1.2}}, "shares_within_0.3_eV_of_the_valence_band_top_percent": {"Cl 3p": 63, "Sn 5s": 32, "Tl 6s": 2, "Tl 6p": 1, "the rest": 3}, "shares_within_0.3_eV_of_the_conduction_band_bottom_percent": {"Sn 5p": 49, "Tl 6p": 19, "Cl 3p": 8, "Tl 6s": 1, "the rest": 24}, "shares_of_the_highest_filled_state_percent": {"Cl 3p": 63, "Sn 5s": 33, "Tl 6s": 1, "the rest": 2}, "shares_of_the_lowest_empty_state_percent": {"Sn 5p": 46, "Tl 6p": 20, "Cl 3p": 6, "Tl 6s": 1, "the rest": 27}}, "ground_state": {"method": "r²SCAN+rVV10", "program": "our DFT code", "energy_above_hull_meV_per_atom": 36, "magnetic_order": "none"}, "notes_on_the_results": {"notes": ["Part of Tl 6p lies far down, among the s bands, which pull its lower mark down to −14.8 eV, and can pull its centre too, which comes out at −5.27 eV, so neither is given as a value.", "Part of Sn 5p lies far down, among the s bands, which pull its lower mark down to −14.7 eV, and can pull its centre too, which comes out at −5.36 eV, so neither is given as a value."]}, "run_times": {"this_property": ["Our DFT code, r²SCAN+rVV10 single point with density of states (20 atoms, 48 k-points, 384-point k-mesh for the density of states): 92 s on 16 vCPUs (Intel Xeon)."]}}